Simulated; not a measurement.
{"material": "amorphous SiO₂/largely crystalline HfO₂ with an oxide layer of 75% Sc and 25% Y", "family": "dipole layers between amorphous silica and largely crystalline hafnia", "design": {"dopant": "Y", "codopant": "Sc", "share": 75}, "added_cations_1e14_per_cm2": {"Sc": 5.44, "Y": 1.81}, "method": "Learned potentials made this structure. NEP89 quenched the two films, and PET-MAD relaxed them, and then, with every mass set to 25 u, melted the middle of the stack at 5000 K, held it at 3200 K for 4.5 ps, cooled it to 1400 K in 9 ps and then to 100 K, and relaxed it. r²SCAN at 500 eV (PAW, Γ point, dipole correction) then relaxed it for up to 12 steps, towards 0.12 eV/Å. Atoms tagged 0 stayed where the potentials put them, and those tagged 2 moved as one body. The undoped stacks' and crystalline oxides' values were calculated beforehand in the DFT code, with the same PAW files. A threshold shift is the vacuum step of a blank, which is the same stack with a layer of HfO₂, less this stack's.", "check_against_measurements": "This method missed its check: for six elements, differences between mean shifts were 0.32 V off, where 0.25 was allowed and predicting no change gives 0.44. That supports a large change's direction, and not its size. The other quantities are unchecked. Measured with Sc alone, in other stacks: −0.05 V for a whole film of its oxide, with fixed charge taken out (Adachi et al., ECS Transactions 11(4), 157, 2007). Measured with Y alone, in other stacks: −0.14 V for 0.1 nm of its oxide, and −0.22 V for 0.7 nm (Zheng et al., IEEE Transactions on Electron Devices, 2022).", "limits": "There is no silicon channel, gate metal or fixed charge, and the layer was put at the interface by hand. The potentials have no explicit long-range electrostatics. PET-MAD's energies favour large dipoles more than r²SCAN's do, so it probably exaggerates differences between layers. The slab's free faces can set its gap. The melt's height is fixed by an assumed volume for each oxide, which the added thickness mostly repeats.", "note": "This is one small glass. Its step scatters from glass to glass by 0.6 to 1.2 V, depending on the layer, so only the mean of many is a prediction. A state's shares are as the DFT code divides it among the atoms, and another division would give other shares.", "zero_of_the_shifts": "The blank only adds HfO₂ to HfO₂, which should shift nothing, yet its vacuum step lies 0.26 ± 0.05 V from that of the stack with no layer, for an unknown cause. So the zero of these shifts is unsure by about that much, and those from the blank were mostly more negative than the measured ones. This layer's mean shift is negative from the blank and positive from the stack with no layer, so the calculation doesn't show which way it moves a threshold.", "threshold_shift_of_all_cells_V": {"mean": -0.136, "standard_error": 0.066, "cells": 128, "mean_from_the_stack_with_no_layer": 0.129}, "r2SCAN": {"vacuum_step_hafnia_less_silica_eV": -0.22, "slab_gap_eV": 3.829, "highest_filled_state_shares": {"O": 0.95, "Si": 0.0, "Hf": 0.05, "Sc": 0.0, "Y": 0.0}, "lowest_empty_state_shares": {"O": 0.53, "Si": 0.1, "Hf": 0.21, "Sc": 0.11, "Y": 0.05}, "threshold_shift_V": -0.664, "largest_force_left_eV_per_angstrom": 0.583, "dopants": {"Sc": {"effective_coordination_number": 4.84, "oxygen_bond_angstrom": 2.082, "share_of_its_oxygens_on_Si": 0.24, "share_of_its_oxygens_on_Hf": 0.8}, "Y": {"effective_coordination_number": 4.96, "oxygen_bond_angstrom": 2.231, "share_of_its_oxygens_on_Si": 0.36, "share_of_its_oxygens_on_Hf": 0.82}}, "Si_O_Si_bridges": 44, "oxygens_on_one_Si": 8, "O_O_bonds": 0}, "structure_from_the_learned_potentials": {"cell_angstrom": [10.5, 10.5, 29.0], "elements": "O Si O O O O Si O O O Si O O Si O O Si Si Si O O Si O O O Si Si O Si O O O Si O O Si Si O O Si O Si O Si O O O O Si Si O O Si O O Si O O Si O O O O O O O Si O O O Si O O O Hf O O O O O Hf O O Hf O O Hf O O O Hf O O O Hf O O O Hf O Hf O O O O O O O O O O O Hf O O Hf Hf Hf O O Hf O O Hf Hf Hf Hf Hf Hf Hf O O O Hf Hf Hf O O O O O O Hf O Sc Sc O O O O Sc O O Y Sc O O O Sc O Y Sc O O", "tags": "01001000101100110111010010110011010010011000100000010010000101110110111111221222111211221221211221211122211212222211212222212122211111112111121211111111111111111111", "positions_angstrom": [[7.891, 5.193, 6.498], [9.345, 1.767, 10.555], [6.822, 0.282, 8.228], [1.609, 0.13, 8.179], [1.754, 2.074, 10.382], [0.536, 1.276, 6.057], [8.693, 3.921, 7.163], [8.406, 7.182, 8.2], [5.786, 8.132, 15.2], [0.491, 7.145, 8.092], [8.831, 4.65, 10.278], [7.814, 1.726, 10.055], [2.058, 3.404, 5.549], [9.74, 7.282, 9.138], [9.637, 6.092, 10.295], [7.038, 8.833, 10.066], [4.563, 2.6, 8.437], [2.428, 8.233, 11.721], [2.706, 3.436, 10.563], [7.306, 4.802, 10.81], [5.439, 8.671, 7.932], [9.913, 9.304, 11.408], [3.94, 5.146, 5.41], [1.858, 6.798, 5.819], [2.496, 4.854, 9.715], [4.308, 0.776, 6.108], [5.962, 5.623, 11.3], [0.855, 8.741, 11.913], [6.03, 9.64, 9.082], [7.02, 7.79, 6.026], [5.941, 9.487, 12.34], [4.764, 1.321, 12.116], [7.302, 1.797, 8.494], [9.826, 8.738, 9.884], [4.41, 7.724, 5.664], [0.564, 7.515, 6.496], [7.042, 8.514, 11.656], [9.622, 7.086, 5.868], [4.414, 2.258, 5.36], [0.895, 3.868, 15.442], [0.783, 5.341, 14.695], [1.221, 1.483, 8.981], [6.127, 2.892, 8.535], [3.434, 6.524, 6.146], [5.275, 4.777, 12.505], [3.928, 3.719, 7.482], [5.436, 10.142, 5.751], [4.317, 1.161, 7.7], [8.194, 6.815, 6.619], [3.628, 3.622, 5.894], [8.135, 2.38, 7.21], [2.928, 7.347, 13.022], [0.884, 2.815, 6.478], [3.536, 6.479, 7.756], [10.129, 1.337, 9.222], [1.424, 10.497, 6.557], [8.848, 4.271, 8.723], [2.868, 0.084, 5.82], [5.616, 8.594, 6.315], [8.275, 0.332, 15.052], [0.703, 9.109, 6.238], [6.573, 7.0, 11.931], [2.675, 3.782, 12.097], [4.878, 10.246, 10.011], [10.112, 3.799, 6.389], [4.077, 2.816, 9.942], [3.409, 6.179, 9.4], [1.507, 2.741, 7.994], [4.911, 5.953, 10.078], [8.58, 8.764, 12.202], [4.712, 10.337, 11.626], [2.728, 7.421, 10.319], [7.67, 2.29, 17.341], [6.521, 4.105, 15.852], [10.067, 0.646, 22.111], [8.32, 10.03, 21.824], [1.762, 7.956, 15.597], [6.568, 9.708, 23.636], [8.318, 7.306, 21.632], [8.315, 2.056, 21.625], [3.712, 8.141, 14.845], [6.122, 0.069, 16.282], [10.109, 2.865, 15.268], [4.816, 8.56, 23.213], [1.508, 9.454, 18.463], [10.36, 5.929, 20.037], [1.316, 8.562, 23.217], [1.316, 4.784, 21.827], [4.578, 1.546, 17.804], [4.816, 10.031, 21.821], [8.316, 3.307, 23.21], [0.612, 6.697, 17.865], [8.317, 4.781, 21.824], [3.303, 9.584, 11.925], [1.056, 7.835, 19.517], [3.068, 2.015, 23.58], [3.071, 7.266, 23.589], [8.308, 6.806, 15.968], [6.567, 5.895, 22.115], [5.711, 5.974, 17.66], [4.786, 6.826, 19.312], [7.512, 2.331, 13.622], [4.814, 4.783, 21.825], [6.563, 7.267, 23.584], [6.566, 2.015, 23.578], [9.813, 0.649, 17.676], [9.645, 8.507, 19.505], [4.813, 7.308, 21.629], [3.078, 0.853, 19.978], [4.814, 2.057, 21.624], [10.063, 2.014, 23.583], [1.316, 10.032, 21.824], [3.066, 0.646, 22.109], [1.313, 7.31, 21.634], [4.645, 8.61, 18.628], [6.847, 4.123, 17.856], [8.318, 8.56, 23.215], [6.852, 1.838, 15.509], [3.065, 9.708, 23.637], [1.313, 2.059, 21.627], [4.815, 3.307, 23.21], [10.068, 9.706, 23.64], [10.064, 7.264, 23.593], [1.116, 9.923, 16.17], [10.066, 5.897, 22.118], [1.144, 4.679, 18.956], [1.315, 3.31, 23.213], [6.568, 0.644, 22.109], [3.065, 5.898, 22.117], [8.682, 10.248, 19.096], [1.786, 1.262, 17.079], [2.793, 6.412, 19.709], [0.317, 2.884, 19.08], [10.421, 6.891, 16.007], [5.639, 10.248, 18.163], [4.295, 2.514, 19.592], [6.566, 4.456, 23.638], [8.677, 4.681, 18.174], [10.173, 0.533, 20.12], [6.546, 6.224, 20.034], [5.931, 3.515, 19.445], [10.066, 4.455, 23.64], [1.287, 1.003, 19.042], [3.064, 4.456, 23.64], [7.674, 9.016, 15.887], [3.484, 1.545, 15.946], [9.547, 3.335, 11.053], [4.099, 6.202, 15.216], [9.882, 8.789, 16.104], [0.716, 4.269, 17.013], [9.541, 1.297, 13.974], [2.366, 3.29, 15.09], [6.762, 0.398, 19.696], [8.45, 6.706, 19.154], [9.653, 2.714, 17.413], [9.722, 0.524, 11.639], [7.454, 9.019, 17.924], [2.904, 3.792, 19.196], [6.14, 6.154, 15.699], [5.001, 2.192, 14.733], [2.988, 5.067, 13.712], [5.708, 2.775, 12.93], [3.229, 10.057, 15.539], [0.589, 0.296, 14.515]]}, "structure_after_r2SCAN": {"cell_angstrom": [10.5, 10.5, 29.0], "elements": "O Si O O O O Si O O O Si O O Si O O Si Si Si O O Si O O O Si Si O Si O O O Si O O Si Si O O Si O Si O Si O O O O Si Si O O Si O O Si O O Si O O O O O O O Si O O O Si O O O Hf O O O O O Hf O O Hf O O Hf O O O Hf O O O Hf O O O Hf O Hf O O O O O O O O O O O Hf O O Hf Hf Hf O O Hf O O Hf Hf Hf Hf Hf Hf Hf O O O Hf Hf Hf O O O O O O Hf O Sc Sc O O O O Sc O O Y Sc O O O Sc O Y Sc O O", "tags": "01001000101100110111010010110011010010011000100000010010000101110110111111221222111211221221211221211122211212222211212222212122211111112111121211111111111111111111", "positions_angstrom": [[7.891, 5.193, 6.498], [9.345, 1.793, 10.544], [6.822, 0.282, 8.228], [1.609, 0.13, 8.179], [1.741, 2.092, 10.378], [0.536, 1.276, 6.057], [8.693, 3.921, 7.163], [8.406, 7.182, 8.2], [5.507, 7.952, 14.708], [0.491, 7.145, 8.092], [8.836, 4.669, 10.271], [7.824, 1.742, 10.044], [2.058, 3.404, 5.549], [9.74, 7.282, 9.138], [9.669, 6.098, 10.292], [7.05, 8.83, 10.044], [4.563, 2.6, 8.437], [2.468, 8.25, 11.627], [2.72, 3.438, 10.538], [7.329, 4.852, 10.807], [5.439, 8.671, 7.932], [9.942, 9.308, 11.346], [3.94, 5.146, 5.41], [1.858, 6.798, 5.819], [2.502, 4.865, 9.7], [4.308, 0.776, 6.108], [5.985, 5.639, 11.335], [0.924, 8.821, 11.783], [6.03, 9.64, 9.082], [7.02, 7.79, 6.026], [6.067, 9.625, 12.302], [4.772, 1.406, 12.148], [7.302, 1.797, 8.494], [9.828, 8.759, 9.827], [4.41, 7.724, 5.664], [0.564, 7.515, 6.496], [7.07, 8.553, 11.642], [9.622, 7.086, 5.868], [4.414, 2.258, 5.36], [0.711, 3.486, 15.294], [0.557, 4.972, 14.565], [1.221, 1.483, 8.981], [6.127, 2.892, 8.535], [3.434, 6.524, 6.146], [5.385, 4.834, 12.606], [3.928, 3.719, 7.482], [5.436, 10.142, 5.751], [4.317, 1.161, 7.7], [8.194, 6.815, 6.619], [3.628, 3.622, 5.894], [8.135, 2.38, 7.21], [2.795, 7.229, 12.853], [0.884, 2.815, 6.478], [3.536, 6.479, 7.756], [10.128, 1.35, 9.214], [1.424, 10.497, 6.557], [8.848, 4.271, 8.723], [2.868, 0.084, 5.82], [5.616, 8.594, 6.315], [8.084, -0.333, 14.755], [0.703, 9.109, 6.238], [6.555, 7.056, 11.918], [2.711, 3.793, 12.06], [4.902, 10.277, 10.026], [10.112, 3.799, 6.389], [4.064, 2.798, 9.925], [3.437, 6.184, 9.392], [1.507, 2.741, 7.994], [4.908, 5.922, 10.118], [8.637, 8.728, 12.139], [4.772, 10.416, 11.65], [2.774, 7.483, 10.211], [7.343, 2.053, 16.846], [6.094, 4.003, 15.162], [9.98, 0.126, 21.787], [8.232, 9.51, 21.5], [1.369, 7.692, 15.268], [6.48, 9.188, 23.312], [8.231, 6.786, 21.308], [8.227, 1.536, 21.301], [3.517, 8.023, 14.654], [6.046, -0.672, 16.311], [9.936, 2.502, 15.093], [4.729, 8.04, 22.889], [1.356, 9.157, 18.246], [10.184, 5.482, 19.726], [1.228, 8.042, 22.893], [1.228, 4.264, 21.503], [4.472, 1.007, 17.567], [4.729, 9.511, 21.498], [8.228, 2.787, 22.887], [0.637, 6.318, 17.622], [8.23, 4.261, 21.5], [3.422, 9.521, 11.98], [0.942, 7.512, 19.238], [2.98, 1.495, 23.256], [2.984, 6.746, 23.265], [8.125, 6.575, 15.393], [6.479, 5.375, 21.792], [5.766, 5.838, 17.117], [4.714, 6.062, 18.898], [7.377, 1.918, 13.674], [4.727, 4.263, 21.501], [6.476, 6.747, 23.26], [6.478, 1.495, 23.254], [9.305, 0.339, 17.411], [9.581, 8.101, 19.329], [4.725, 6.788, 21.305], [3.085, 0.333, 19.694], [4.727, 1.537, 21.3], [9.975, 1.494, 23.259], [1.228, 9.512, 21.5], [2.978, 0.126, 21.786], [1.226, 6.79, 21.31], [4.386, 7.939, 18.477], [6.568, 3.934, 17.107], [8.23, 8.04, 22.891], [6.652, 0.986, 15.371], [2.978, 9.188, 23.313], [1.225, 1.539, 21.303], [4.728, 2.787, 22.886], [9.981, 9.186, 23.316], [9.976, 6.744, 23.269], [0.818, 9.611, 16.177], [9.978, 5.377, 21.794], [1.054, 4.29, 18.795], [1.227, 2.79, 22.889], [6.481, 0.124, 21.785], [2.978, 5.378, 21.793], [8.512, 9.814, 18.893], [1.452, 1.005, 16.982], [2.763, 5.558, 19.464], [-0.069, 2.613, 18.951], [10.28, 6.567, 15.814], [5.369, 9.606, 18.134], [4.276, 2.054, 19.276], [6.478, 3.936, 23.314], [8.413, 4.431, 17.622], [10.096, 0.096, 19.799], [6.436, 5.636, 19.719], [5.241, 3.63, 18.565], [9.978, 3.935, 23.316], [1.229, 0.914, 19.014], [2.977, 3.936, 23.316], [7.622, 8.489, 15.839], [3.201, 1.246, 15.867], [9.549, 3.357, 11.044], [3.771, 6.109, 15.171], [9.65, 8.382, 16.34], [0.566, 3.848, 16.86], [9.338, 0.92, 13.854], [2.21, 3.006, 14.931], [6.555, -0.003, 19.488], [8.267, 6.349, 18.897], [9.384, 2.434, 17.232], [9.709, 0.511, 11.596], [7.276, 8.387, 18.009], [2.488, 2.784, 19.013], [5.917, 6.025, 15.037], [4.847, 1.66, 14.777], [2.666, 4.998, 13.71], [5.66, 2.793, 13.251], [2.956, 9.752, 15.597], [0.347, -0.066, 14.464]]}, "run_times": ["melt and quench of 2 cells with the learned potential PET-MAD, 64 runs (164 atoms): 3,015 to 5,520 s each on 4 vCPUs (AMD EPYC, Intel Xeon).", "r²SCAN relaxation, 128 runs (164 atoms): 101 to 997 s each on 16 vCPUs (AMD EPYC, Intel Xeon).", "HSE06 single point, 4 runs (164 atoms): 421 to 898 s each on 16 vCPUs (AMD EPYC, Intel Xeon)."]}